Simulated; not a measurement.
{"formula": "Sr5Si2P", "space_group": "I4/mcm", "property": "magnetic moments under pressure", "method": {"name": "r²SCAN, from cells of slightly less and more volume with the shape and atoms relaxed, at 0 K", "program": "dft", "known_error": "In our tests of r²SCAN on three strongly magnetic metals, the net moment's fall with pressure was within 12% of the measured one in two of them, but three times too small in YFe₂, and in 29 crystals whose d ln m/d ln V was 1 or more, another meta-GGA found no magnetic order in half, and typically differed by a factor of two in the rest."}, "caution": "The crystal's structure or ground state is in some doubt; see the notes after the results.", "structure": {"cell": {"a": 8.074, "c": 15.182}, "sites": [["Sr", "4c", 0, 0, 0], ["Sr", "16l", 0.1756, 0.6756, 0.1447], ["Si", "8h", 0.3909, 0.8909, 0], ["P", "4a", 0, 0, 0.25]], "relaxed_in": "r²SCAN", "starting_structure": "a calculated one, made by putting other elements into a structure from the Materials Project or the Crystallography Open Database and relaxing it with the learned potential PET-OMat"}, "values": {"log_moment_slope_with_log_volume": -0.12, "hydrostatic_bulk_modulus_GPa": 36.2}, "ground_state": {"method": "r²SCAN", "program": "dft", "energy_above_hull_meV_per_atom": 31, "magnetic_order": "ferromagnetic", "kind_of_order_is_decided_in_this_method": false}, "notes_on_the_results": {"notes": ["With 2% less and more volume (steps of 0.02 in ln V), and the shape and atoms relaxed, in the same magnetic order, the pressure changes by +0.75 and −0.70 GPa, which is a bulk modulus of 36.2 GPa. Each 1% of volume changes a by 0.27% and c by 0.47%.", "The integral of the spin density's size, which is 0.12 μB per atom, changes by +0.24% when squeezed and by −0.23% when stretched, so d ln m/d ln V is −0.12. The net moment changes by +0.001 and −0.001 μB per formula unit.", "The remaining notes are on the crystal's structure and ground state.", "The magnetic order is undecided, since a rougher run with opposed spins, which are slight within the atomic spheres, ended near or below parallel spins and wasn't followed up. DFT often gives a metal weak moments that the real one lacks, so this one's may not be real."]}, "run_times": {"this_property": ["r²SCAN relaxation in a fixed cell, 5 runs (16 atoms, 200 k-points, spin-polarised): from 14 s (1 step) to 68 s (4 steps) on 16 vCPUs, summing to 3.8 min."]}}